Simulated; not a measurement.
{"formula": "Ba2SrTeO6", "space_group": "C2/m", "property": "surface energy and band edges", "of": {"face": "(2 0 -1)", "termination": "half a plane of Sr, with BaO2 at 1.24 Å beneath it as cut"}, "method": {"name": "r²SCAN on a slab, with HSE06 for the band edges that are marked so", "program": "dft", "known_error": "In our tests on ten faces, ionisation energies were on average 0.4 eV off in HSE06 and 0.8 in r²SCAN, and up to 1.1 and 1.7 too low (MgO), and seven faces' affinities 0.3 and 0.4 eV off on average, and up to 0.9 and 1.2; the surface energy is untested."}, "notes": ["The band edges are the crystal's own, and leave out the face's states in the gap.", "The cut leaves half of one plane on each side, and a face that ends in a whole plane can have very different values.", "The cut breaks 12.5 Ba–O (2.88 Å) and 9.4 Sr–O (2.41 Å) bonds per nm², for the two new faces together.", "The slab is bare and stoichiometric. A learned potential (PET-OMat) chose its cut and starting positions, from which r²SCAN relaxed it, with its middle held. A reconstruction may have been missed.", "The values leave out spin–orbit coupling.", "The remaining notes are on the crystal's structure and ground state.", "The gap in r²SCAN is typically 20 to 30% too narrow, by our tests."], "caution": "Some of these results are doubtful; see the notes after them.", "structure": {"cell": {"a": 10.499, "b": 6.054, "c": 6.127, "beta": 125.22}, "sites": [["Ba", "4i", 0.2482, 0, 0.7448], ["Sr", "2a", 0, 0, 0], ["Te", "2d", 0, 0.5, 0.5], ["O", "4i", 0.2786, 0, 0.2214], ["O", "8j", 0.0307, 0.2746, 0.3108]], "relaxed_in": "r²SCAN", "starting_structure": "a calculated one from the Open Quantum Materials Database", "slab": {"atoms": 100, "thickness_A": 24.8, "surface_cell": {"a": 6.1, "b": 10.51, "gamma": 90.5}}}, "values": {"surface_energy_J_per_m2": 1.1, "ionisation_energy_eV": 3.29, "electron_affinity_eV": -0.96, "ionisation_energy_hse06_eV": 4.01, "electron_affinity_hse06_eV": -1.27, "gap_at_face_eV": 2.59, "empty_surface_states_below_conduction_bottom_eV": 1.67, "tensile_surface_stress_averaged_over_directions_N_per_m": 1.3, "outer_atoms_move_out_from_slab_middle_A": {"Sr": -0.15}}, "ground_state": {"method": "r²SCAN", "program": "dft", "energy_above_hull_meV_per_atom": 0, "magnetic_order": "none"}, "notes_on_the_results": {"notes": ["The lowest of the face's empty states lies only 0.71 eV under the vacuum level, and so may reach well outside the face."]}, "run_times": {"this_property": ["The learned potential PET-OMat, first guess at the structure, which DFT may not use (10 atoms): 8 s on 4 vCPUs (AMD EPYC).", "The learned potential PET-OMat, screening and relaxations of candidate slabs, 3 runs (at most 128 atoms): from 2.4 min (1 face) to 8.3 min (12 faces) on 16 vCPUs (AMD EPYC), summing to 14 min.", "r²SCAN single point, 12 runs: from 14 s (60 atoms, 4 k-points, cell with vacuum) to 4.5 min (100 atoms, 45 k-points, cell with vacuum) on 16 vCPUs, summing to 11 min.", "r²SCAN single point, 5 runs: from 7 s (20 atoms, 40 k-points) to 42 s (30 atoms, 4 k-points, cell with vacuum) on 4 vCPUs, summing to 81 s.", "r²SCAN relaxation in a fixed cell, 6 runs (cell with vacuum): from 16 s (30 atoms, 9 k-points, 5 steps) to 49 s (80 atoms, 6 k-points, 7 steps) on 16 vCPUs, summing to 3.5 min.", "r²SCAN single point with band energies, 3 runs (cell with vacuum): from 45 s (50 atoms, 16 k-points, bands at 20 k-points) to 2.1 min (80 atoms, 8 k-points, bands at 17 k-points) on 16 vCPUs, summing to 4.5 min.", "r²SCAN single point with band energies, 2 runs (10 atoms, bands at 1 k-point): 5 s (3×3×3 k-mesh) and 7 s (48 k-points) on 4 vCPUs.", "HSE06 single point with band energies (10 atoms, 3×3×3 k-mesh, bands at 5 k-points): 5 s on 16 vCPUs (AMD EPYC).", "HSE06 single point, 3 runs (4 k-points, cell with vacuum): from 47 s to 2.2 min (both of those: 60 atoms) on 16 vCPUs, summing to 4.2 min.", "Together these used 10 vCPU-hours.", "These runs were for 4 cuts of its faces together."]}}